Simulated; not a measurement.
{"formula": "Mn2Pt5Ga", "space_group": "Pbam", "property": "relaxed structure and formation energy", "method": {"name": "r²SCAN", "program": "our DFT code", "known_error": "On magnetic metals in our tests, it missed measured formation enthalpies by 0.08 eV per atom and volumes by 2% on average. Its competing phases and elements may have used any of our builds. Put on one zero, their energies agreed within 0.13 meV per atom in nine of ten, but about one magnetic run in fifty ended in another state."}, "notes": ["A learned potential took the relaxation's first steps, and DFT finished it. No distortion of lower symmetry was looked for, except any that an order of spins or orbitals brings, so the crystal may be unstable against one.", "The values with spin–orbit coupling rest on a further run, with no atom moved and the spins started along c. All the others leave it out. In our tests on six compounds, our DFT code and VASP differed by 0.01 eV per atom on average in the coupling's effect on the formation energy.", "The hull is built from a list of measured and predicted phases of these elements, in the same method. Most of those were relaxed by a learned potential and then loosely by DFT, which in a few left the potential's cell as it was.", "In our tests the cohesive energies of 22 transition metals missed by 0.4 eV per atom on average, and a compound carries its elements' errors in proportion.", "The states at the Fermi level are averaged over about 0.1 eV.", "A label such as Pt1 counts that element's sites, in the structure's order.", "The formation energy is relative to antiferromagnetic δ-Mn (lower in r²SCAN than its usual form), fcc Pt and α-Ga.", "Our list of phases has no other structure of this formula, so none was compared.", "r²SCAN can give a metal moments that are too large, or that the real one lacks, and can choose the wrong order."], "values": {"formation_energy_eV_per_atom": -0.659, "energy_above_hull_meV_per_atom": 0, "cohesive_energy_eV_per_atom": 5.37, "band_gap_eV": 0.0, "states_at_fermi_level_per_eV_per_atom": 0.36, "unenhanced_sommerfeld_coefficient_mJ_per_K2_per_mol_of_atoms": 0.85, "density_g_per_cm3": 16.14, "volume_Å3_per_atom": 14.85, "magnetic_order": "antiferromagnetic", "kind_of_order_is_decided_in_this_method": true, "net_moment_μB_per_formula_unit": 0.0, "formation_energy_with_spin_orbit_eV_per_atom": -0.628, "band_gap_with_spin_orbit_eV": 0.0, "states_at_fermi_level_with_spin_orbit_per_eV_per_atom": 0.35, "dimensions_of_bonding": 3, "is_polar": false, "nearest_neighbours_Å": {"Pt–Ga": 2.59, "Mn–Pt": 2.69}, "neighbours": {"Mn": "10 Pt at 2.69 to 2.80 Å and 2 Ga at 2.98 Å [cuboctahedron]", "Pt1": "4 Mn at 2.72 Å, 2 Ga at 2.74 Å and 6 Pt (2 at 2.80 and 4 at 2.83 Å) [cuboctahedron]", "Pt2": "2 Ga at 2.59 Å, 4 Mn (2 at 2.72, 1 at 2.73 and 1 at 2.80 Å) and 6 Pt (4 at 2.83 and 2 at 2.89 Å)", "Pt3": "1 Ga at 2.64 Å, 4 Mn (2 at 2.69 and 2 at 2.75 Å) and 7 Pt at 2.75 to 2.89 Å [cuboctahedron]", "Ga": "8 Pt (4 at 2.59, 2 at 2.64 and 2 at 2.74 Å) and 4 Mn at 2.98 Å [cuboctahedron]"}, "shortest_distances_of_other_pairs_Å": {"Mn–Mn": 3.68}, "lowest_mixture_of_other_formulas": [{"formula": "Mn3Pt5", "space_group": "Cmmm", "share_of_atoms": 0.5, "formation_energy_eV_per_atom": -0.642, "structure_is_by_analogy": true}, {"formula": "Pt2Ga", "space_group": "Pnma", "share_of_atoms": 0.375, "formation_energy_eV_per_atom": -0.576, "structure_is_by_analogy": true}, {"formula": "MnPt", "space_group": "P4/mmm", "share_of_atoms": 0.125, "formation_energy_eV_per_atom": -0.76, "structure_is_from": "the Materials Project"}], "energy_above_that_mixture_meV_per_atom": -27}, "structure": {"cell": {"a": 5.485, "b": 10.822, "c": 4.004}, "sites": [["Mn", "4g", 0.2001, 0.1368, 0], ["Pt", "2b", 0, 0, 0.5], ["Pt", "4g", 0.2072, 0.3895, 0], ["Pt", "4h", 0.0482, 0.7424, 0.5], ["Ga", "2d", 0, 0.5, 0.5]], "relaxed_in": "r²SCAN", "before_relaxation": {"source": "a calculated one from the Alexandria database", "space_group": "Pbam", "cell": {"a": 5.528, "b": 10.85, "c": 4.034}, "sites": [["Mn", "4g", 0.2007, 0.1361, 0], ["Pt", "2b", 0, 0, 0.5], ["Pt", "4g", 0.2077, 0.3882, 0], ["Pt", "4h", 0.0498, 0.7434, 0.5], ["Ga", "2d", 0, 0.5, 0.5]]}}, "notes_on_the_results": {"notes": ["The relaxed crystal is itself among the listed phases, one from Alexandria."]}, "run_times": {"relaxation_and_ground_state": ["The learned potential PET-OMat, first guess at the structure, which DFT may not use (16 atoms): 7 s on 4 vCPUs (Intel Xeon).", "Our DFT code, r²SCAN single point, 19 runs (spin-polarised): from 21 s (16 atoms, 48 k-points) to 3.8 min (32 atoms, 180 k-points) on 4 vCPUs, summing to 27 min.", "Our DFT code, r²SCAN single point (64 atoms, 45 k-points, spin-polarised, light settings): 5 s on one H100 GPU.", "Our DFT code, r²SCAN relaxation (16 atoms, 180 k-points, spin-polarised, 5 steps): 4 s on one H100 GPU.", "Our DFT code, r²SCAN relaxation (32 atoms, 90 k-points, spin-polarised, 5 steps): 55 s on 16 vCPUs (AMD EPYC).", "Our DFT code, r²SCAN single point with band energies (32 atoms, 180 k-points, bands at 108 k-points, spin-polarised): 1.9 min on 16 vCPUs (AMD EPYC).", "Our DFT code, r²SCAN single point with density of states (32 atoms, 54 k-points, 432-point k-mesh for the density of states, spin-polarised): 6 s on one H100 GPU.", "Our DFT code, r²SCAN+SOC single point with density of states (32 atoms, 54 k-points, 432-point k-mesh for the density of states): 2.4 min on 16 vCPUs (AMD EPYC 9R45).", "Together these used 3.2 vCPU-hours and 15 s of an H100."]}}